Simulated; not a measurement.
{"formula": "YAu4Ga2Al", "space_group": "R-3m", "property": "electric field gradients and quadrupole couplings", "method": {"name": "r²SCAN", "program": "dft", "known_error": "These runs use's own PAW data, which differ from the ground state's."}, "notes": ["The gradients are for atoms at rest. Vzz is the tensor's principal value of largest size. A coupling is the size of eQVzz/h, for the isotope's tabulated quadrupole moment Q (Stone, IAEA, INDC(NDS)-0833, 2021). A site's number counts its element's sites in the structure's order.", "Spin–orbit coupling is left out, which can move the gradients at and beside Au. In our tests it moved some heavy elements' by next to nothing, and Bi's in Bi₂Se₃ by over half."], "caution": "Some of these results are doubtful; see the notes after them.", "values": {"sites": {"Y": {"Vzz_1e21_V_per_m2": 0.8, "asymmetry": 0.0}, "Au1": {"Vzz_1e21_V_per_m2": 1.04, "asymmetry": 0.0, "Vzz_axis": "along c", "isotope": "197Au", "quadrupole_coupling_size_MHz": 13.8, "highest_NQR_line_MHz": 6.89}, "Au2": {"Vzz_1e21_V_per_m2": 15.4, "asymmetry": 0.0, "Vzz_axis": "along c (towards a neighbouring Al)", "isotope": "197Au", "quadrupole_coupling_size_MHz": 203, "highest_NQR_line_MHz": 102}, "Ga": {"Vzz_1e21_V_per_m2": 10.6, "asymmetry": 0.0, "isotope": "69Ga", "quadrupole_coupling_size_MHz": 43.6, "highest_NQR_line_MHz": 21.8}, "Al": {"Vzz_1e21_V_per_m2": 0.81, "asymmetry": 0.0, "isotope": "27Al", "quadrupole_coupling_size_MHz": 2.89, "highest_NQR_line_MHz": 0.866}}}, "structure": {"cell": {"a": 4.432, "c": 26.17}, "sites": [["Y", "3a", 0, 0, 0], ["Au", "6c", 0, 0, 0.1368], ["Au", "6c", 0, 0, 0.3987], ["Ga", "6c", 0, 0, 0.2587], ["Al", "3b", 0, 0, 0.5]], "relaxed_in": "r²SCAN", "starting_structure": "a calculated one from the Alexandria database"}, "ground_state": {"method": "r²SCAN", "program": "dft", "energy_above_hull_meV_per_atom": 77, "magnetic_order": "none"}, "notes_on_the_results": {"notes": ["At Au1, a coarser mesh of k-points changes the gradient by 12%.", "By Löwdin's projections in the DFT code, Au1's d orbitals hold 9.64 electrons, and dxy + dx²−y² − (dxz + dyz)/2 − dz² is −0.04, with z along the axis of Vzz; Au2's d orbitals hold 9.57 electrons, and dxy + dx²−y² − (dxz + dyz)/2 − dz² is −0.01, with z along the axis of Vzz. These counts move charge from anions to cations, so they compare only between sites with like neighbours, and to about 0.03 electron. A positive imbalance makes Vzz more positive, but uneven p orbitals, which aren't counted, often outweigh it.", "The gradient at Au1 and Au2 is less sure than the known error says. Those of linear gold(I) were 11 to 38% too small, and those of square-planar gold(III) up to 1.9 mm/s off, most of all where the measured one is near zero.", "At Y, Ga and Al, a coarser mesh of k-points may change the gradient by up to a quarter, or by 0.04 × 10²¹ V/m² where it is small."]}, "run_times": {"this_property": ["r²SCAN single point with electric field gradients (8 atoms, 3,200 k-points): 78 s on 4 vCPUs (Intel Xeon).", "r²SCAN single point with electric field gradients on a coarser k-mesh as a check (8 atoms, 1,372 k-points): 52 s on 4 vCPUs (Intel Xeon).", "r²SCAN single point (8 atoms, 722 k-points): 27 s on 4 vCPUs (AMD EPYC).", "Together these used 10 vCPU-minutes."]}}